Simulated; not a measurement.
{"formula": "K2PbIn2O6", "space_group": "C2/m", "property": "band gap", "method": {"name": "HSE06, without phonons or spin–orbit coupling, but for the values that name the coupling", "program": "dft", "known_error": "In our tests on 31 oxides and halides of Zn, Cd, Ga, In, Ge, Sn or Sb, HSE06's gap was nearly always narrower than the measured one, by 0.55 eV on average."}, "notes": ["The change that spin–orbit coupling makes to the gap is from HSE06 made self-consistent with it.", "Coordinates of k are in the reciprocal axes of the conventional cell."], "structure": {"cell": {"a": 5.709, "b": 9.872, "c": 6.564, "beta": 107.15}, "sites": [["K", "4g", 0, 0.169, 0], ["Pb", "2c", 0, 0, 0.5], ["In", "4h", 0, 0.3347, 0.5], ["O", "4i", 0.2693, 0, 0.3219], ["O", "8j", 0.225, 0.1687, 0.6788]], "relaxed_in": "r²SCAN", "starting_structure": "a calculated one from the Alexandria database"}, "values": {"band_gap_eV": 3.12, "gap_type": "indirect", "valence_top_at": "zone-boundary point k = (0, 1, 0.5)", "conduction_bottom_at": "Γ", "least_direct_gap_eV": 3.19, "least_direct_gap_at": "Γ", "band_gap_with_spin_orbit_eV": 3.13, "least_direct_gap_with_spin_orbit_eV": 3.18}, "ground_state": {"method": "r²SCAN", "program": "dft", "energy_above_hull_meV_per_atom": 0, "band_gap_eV": 2.2, "band_gap_with_spin_orbit_eV": 2.22, "magnetic_order": "none"}, "run_times": {"this_property": ["HSE06 single point with band energies, 2 runs (11 atoms): 12 s (3×3×3 k-mesh, bands at 2 k-points) and 20 s (63 k-points, bands at 6 k-points) on 16 vCPUs (Intel Xeon).", "HSE06+SOC single point with band energies (11 atoms, 3×3×3 k-mesh, bands at 2 k-points): 99 s on 16 vCPUs (Intel Xeon).", "Together these used 35 vCPU-minutes."]}}